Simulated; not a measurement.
{"formula": "SrCaCu2F8", "space_group": "I-4", "property": "dielectric response", "method": {"name": "r²SCAN finite displacements for the vibrations and the Born charges, by forces and Berry phases, and HSE06 perturbation theory for the electronic permittivity, at 0 K, in its magnetic order", "program": "dft", "known_error": "In our tests of this method on magnetic insulators in which HSE06 gave a value, most of them with a U, the electronic permittivity was typically 5% from the measured one (12 crystals, whose mean errors reached 10%), and the static one typically 7% (15, many measured at room temperature, whose mean errors reached 21%)."}, "notes": ["Perturbation theory here doesn't take r²SCAN with spin, so the electronic permittivity is HSE06's, on the same structure.", "The indices and the reflectance, at normal incidence, hold well below the gap and above the vibrations, and the polarisability is by Clausius and Mossotti's relation. A single permittivity is a mean over directions, and the single index and the reflectance follow from the mean electronic permittivity. The principal indices are listed lowest first, and the birefringence is their spread.", "Tensors have x along a and y in the plane of a and b, and a Born tensor is that of the atom at its site's listed position, with a row for each direction of the field. An element's sites are numbered in the structure's order.", "The listed frequencies are harmonic, at Γ and transverse, with each degenerate set given once. Stability away from Γ wasn't calculated.", "The static permittivity is for a cell that keeps its shape, so it leaves out any part from a piezoelectric strain.", "The remaining notes are on the crystal's structure and ground state.", "r²SCAN can choose the wrong magnetic order, or give one to a crystal that really has none."], "caution": "The crystal's structure or ground state is in some doubt; see the notes after the results.", "values": {"static_permittivity": 8.21, "electronic_permittivity": 2.24, "ionic_permittivity": 5.97, "refractive_index": 1.5, "principal_refractive_indices": [1.465, 1.514, 1.514], "birefringence": 0.049, "reflectance_below_the_gap": 0.04, "electronic_polarisability_Å3_per_formula_unit": 11.3, "static_permittivity_tensor": [[6.28, 0, 0], [0, 6.28, 0], [0, 0, 12.1]], "electronic_permittivity_tensor": [[2.29, 0, 0], [0, 2.29, 0], [0, 0, 2.14]], "born_charges_e": [{"site": "Sr", "mean": 2.53, "tensor": [[2.57, -0.02, 0], [0.02, 2.57, 0], [0, 0, 2.44]]}, {"site": "Ca", "mean": 2.52, "tensor": [[2.55, -0.02, 0], [0.02, 2.55, 0], [0, 0, 2.46]]}, {"site": "Cu1", "mean": 2.01, "tensor": [[2.24, 0.02, 0], [-0.02, 2.24, 0], [0, 0, 1.56]]}, {"site": "Cu2", "mean": 1.97, "tensor": [[2.23, 0, 0], [0, 2.23, 0], [0, 0, 1.44]]}, {"site": "F1", "mean": -1.14, "tensor": [[-1.05, -0.34, 0.01], [-0.34, -1.36, 0.26], [0.01, 0.27, -1.0]]}, {"site": "F2", "mean": -1.12, "tensor": [[-1.06, -0.36, -0.01], [-0.37, -1.33, -0.23], [-0.02, -0.25, -0.98]]}], "infrared_active_frequencies_cm-1": [71, 83, 103, 136, 167, 171, 195, 221, 234, 237, 269, 281, 292, 302, 383, 411, 438, 457], "permittivity_that_each_adds": [0.71, 0.11, 1.13, 0.6, 1.05, 0.31, 0.28, 0.22, 0.12, 0.01, 0.29, 0.22, 0.17, 0.0, 0.02, 0.0, 0.73, 0.01], "other_optical_frequencies_cm-1": [117, 189, 225, 314, 484, 506], "highest_polar_longitudinal_frequency_cm-1": 555}, "structure": {"cell": {"a": 5.539, "c": 10.559}, "sites": [["Sr", "2a", 0, 0, 0], ["Ca", "2c", 0, 0.5, 0.25], ["Cu", "2b", 0, 0, 0.5], ["Cu", "2d", 0, 0.5, 0.75], ["F", "8g", 0.1286, 0.2946, 0.4405], ["F", "8g", 0.1558, 0.7864, 0.8034]], "relaxed_in": "r²SCAN", "starting_structure": "a calculated one from the Alexandria database"}, "ground_state": {"method": "r²SCAN", "program": "dft", "energy_above_hull_meV_per_atom": 80, "magnetic_order": "ferrimagnetic"}, "notes_on_the_results": {"notes": ["Of the 5.97 that the ions add to the mean permittivity, 1.13 comes from the vibration at 103 cm⁻¹ (kinetic energy 68% Cu and 28% F), 1.05 from that at 167 cm⁻¹ (57% Sr and 34% F) and 0.73 from that at 438 cm⁻¹ (67% F and 32% Cu). The lowest vibration that adds 0.1 or more is at 71 cm⁻¹ (80% Cu), and adds 0.71. The polar vibrations' mean frequency, weighted by what each adds and taken over inverse squares, is 127 cm⁻¹.", "The lowest optical vibration's kinetic energy is 80% Cu, and the highest one's 100% F.", "For comparison, the crystal was relaxed again and calculated wholly in PBEsol, with a U of 7 eV on Cu. Its volume there is 0.3% larger. Its gap on the k-mesh is then 3.35 eV. That gives a mean electronic permittivity of 2.48 and a static one of 9.87, with the lowest vibration at 61 cm⁻¹. That relaxation, and any run in PBEsol with phonons or Berry phases, count in this record's times, but not in its values.", "The remaining notes are on the crystal's structure and ground state.", "Its opposed Cu moments are equal, as in an antiferromagnet, and it counts as ferrimagnetic only because no symmetry relates their sites.", "Without a U, the gap in r²SCAN of a compound with moments on an open d shell can be several times too narrow."]}, "run_times": {"this_property": ["r²SCAN finite-difference Γ-point phonons with their ground state (12 atoms, 5×5×5 k-mesh, spin-polarised): 1.7 min on 16 vCPUs (AMD EPYC).", "r²SCAN single point with Berry-phase polarisation (12 atoms, 6×6×6 k-mesh, spin-polarised): 14 s on 4 vCPUs (AMD EPYC).", "r²SCAN single point with Berry-phase polarisation, 20 runs (12 atoms, 6×6×6 k-mesh, spin-polarised): 9 to 47 s each on 16 vCPUs, summing to 5.9 min.", "HSE06 single point (12 atoms, 32 k-points, spin-polarised): 16 s on 16 vCPUs (AMD EPYC).", "HSE06 DFPT permittivity and Born charges with their ground state (12 atoms, 32 k-points, further k-points of its own for the field's response, spin-polarised): 1.7 min on 16 vCPUs (AMD EPYC).", "PBEsol+U single point, 5 runs (12 atoms, spin-polarised): from 9 s (32 k-points, light settings) to 42 s (245 k-points) on 4 vCPUs (Intel Xeon), summing to 89 s.", "PBEsol+U search for the lowest filling of the orbitals, 2 runs (12 atoms, 16 k-points, spin-polarised, light settings): 7 to 14 s each on 4 vCPUs (Intel Xeon).", "PBEsol+U relaxation (12 atoms, 4×4×4 k-mesh, spin-polarised, 7 steps): 23 s on 4 vCPUs (Intel Xeon).", "PBEsol+U single point with band energies (12 atoms, 245 k-points, bands at 83 k-points, spin-polarised): 17 s on 16 vCPUs (AMD EPYC).", "PBEsol+U single point with band energies (12 atoms, 245 k-points, bands at 34 k-points, spin-polarised): 42 s on 4 vCPUs (Intel Xeon).", "PBEsol+U DFPT Γ-point phonons, permittivity and Born charges with their ground state (12 atoms, 75 k-points, further k-points of its own for the field's response, spin-polarised): 54 s on 16 vCPUs (Intel Xeon).", "Together these used 3.1 vCPU-hours."]}}